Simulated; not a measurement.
{"formula": "Cs2I4O11", "space_group": "P2_1/c", "property": "point defect", "of": {"defect": "interstitial Cu"}, "method": {"name": "r²SCAN supercell at one k-point, searched from several starting structures in PBEsol, corrected for its size, and set against HSE06's band edges", "program": "VASP 6.6.1, with our DFT code for the band edges and the permittivity, and pydefect 0.10.1 for the correction", "known_error": "Twenty-nine levels of Ti to Cu, nearly all in tetrahedral semiconductors, were 0.2 eV from measured ones on average, but both in gaps of over 3.5 eV were 0.8 too high; formation energies were 0.5 eV off for Schottky and Frenkel pairs, nearly all in halides, and a like calculation of neutral oxygen vacancies was 0.8 eV off."}, "notes": ["Charges from +3 to −1 were calculated, in a supercell of 136 atoms whose images lie 14.8 Å apart. There, at one mean-value k-point, away from Γ, VASP relaxed twelve defect structures with PBEsol, and then, with r²SCAN, the best at each charge that the defect held. A relaxation stops, often at its first step in the second functional, once it is predicted to gain under 4 meV more in the first or 8 meV in the second, and that gain is counted. One that runs out of steps may have up to 50 meV left. The size correction (after Kumagai and Oba) uses a static permittivity of 9 to 34 by axis.", "The band edges are HSE06's, by our DFT code, 4.3 eV apart. Aligned by the mean electrostatic potential, HSE06's valence-band top lies 0.59 eV below r²SCAN's, and its conduction-band bottom 0.26 eV above r²SCAN's, whose gap is 3.48 eV with the supercell's settings. These values leave out spin–orbit coupling, which narrows the ground state's gap by 0.07 eV. Unless it is said below, a deep level stays put while those edges move, so its depth changes by that edge's shift.", "Where Cu has a partly filled d or f shell, its levels are less sure, since r²SCAN misplaces such a shell.", "Each charge's spin was chosen at a k-point that splits degenerate levels, and in PBEsol unless another came close there, so a higher one may be the true one. Only its likeliest places were calculated, so a lower one may have been missed. Only the nearest neighbours are listed, so longer bonds may be left out.", "The remaining notes are on the crystal's structure and ground state.", "The gap in r²SCAN is typically 20 to 30% too narrow, by our tests."], "caution": "Some of these results are doubtful; see the notes after them.", "structure": {"cell": {"a": 12.818, "b": 7.474, "c": 16.241, "beta": 121.85}, "sites": [["Cs", "4e", 0.1247, 0.2459, 0.0606], ["Cs", "4e", 0.37, 0.2474, 0.4288], ["I", "4e", 0.009, 0.5166, 0.2343], ["I", "4e", 0.2324, 0.7207, 0.731], ["I", "4e", 0.27, 0.7232, 0.4953], ["I", "4e", 0.4929, 0.037, 0.738], ["O", "4e", 0.0613, 0.7455, 0.7202], ["O", "4e", 0.0776, 0.5317, 0.8936], ["O", "4e", 0.1074, 0.1147, 0.2501], ["O", "4e", 0.1583, 0.6781, 0.6033], ["O", "4e", 0.1635, 0.548, 0.4208], ["O", "4e", 0.2371, 0.5387, 0.2347], ["O", "4e", 0.3286, 0.7066, 0.9201], ["O", "4e", 0.3867, 0.1142, 0.2433], ["O", "4e", 0.3975, 0.0349, 0.6078], ["O", "4e", 0.3979, 0.5791, 0.5774], ["O", "4e", 0.4109, 0.7452, 0.7521]], "relaxed_in": "r²SCAN", "starting_structure": "a measured one from the Crystallography Open Database"}, "values": {"stable_charges": null, "transition_levels": null, "formation_energy_with_fermi_level_at_valence_band_top_eV": null, "formation_energy_with_fermi_level_in_mid_gap_eV": null}, "ground_state": {"method": "r²SCAN", "program": "our DFT code", "energy_above_hull_meV_per_atom": 0, "magnetic_order": "none"}, "notes_on_the_results": {"notes": ["The defect's levels aren't settled, since at a charge of +3 a run didn't finish or didn't settle.", "The study goes on without counting those runs of the defect, so none of the numbers below is settled. That leaves no calculated state at a charge of +3, though one there may be stable. It may lie far lower, so any formation energy below may be far too high, and any charge beyond those that were calculated is a guess. As the Fermi level rises through the gap, the defect's charge goes from +2 to +1, then −1. (+2/+1) lies 1.29 eV above the valence-band top and 3.05 eV below the conduction-band bottom. (+1/−1) lies 2.28 eV above the valence-band top and 2.05 eV below the conduction-band bottom. It takes more than one electron at once, but there the charge 0 lies 0.06 eV higher, so near that a negative U isn't shown.", "At a charge of +1, it has 3 O at 1.96 to 2.01 Å, and one O atom has moved 0.9 Å towards it. At a charge of +2, with one unpaired electron and 64% of the atoms' spin on one Cu, it has 3 O at 1.88 Å, and one O atom has moved 1.0 Å towards it. At a charge of −1, it has 3 O at 2.02 to 2.06 Å, and one O atom has moved 1.5 Å off its site.", "Formation energy, not settled: 2.87 eV with the Fermi level in mid-gap (−0.58 eV at the valence-band top and 0.93 eV at the conduction-band bottom), with a chemical potential, counted from the element at 0 K, of −1.65 eV for Cu, in equilibrium with solid CsIO₃ from the Materials Project and solid Cu(IO₃)₂ from the Materials Project. By these energies the crystal can't form from I₂ and O₂ at 1000 K and 1 bar (−1.06 eV for I and −1.10 eV for O), so the growth that needs the least of those gases is taken, whether or not it is the best. Where the energy is below zero, the defect would form until it had moved the Fermi level.", "At a charge of −1 the defect can capture a hole from the valence-band top, which frees 2.22 eV. Its luminescence isn't settled, since its levels aren't, so these numbers are only for information. The atoms then move, by 5.8 amu^½ Å in mass-weighted distance, and give 0.76 eV to phonons, so the emission peaks at 1.46 eV. Of that relaxation, 0.32 eV is the correction for the cell's size, mostly for the ions' polarisation beyond it. The motion and its forces are only those within the cell. By the forces that set off that motion, the phonons' mean energy is 51 meV, and so the Huang–Rhys factor is 15. That makes the band 0.46 eV wide at half its height in the cold, and 0.53 eV at 300 K. The two states' parabolas cross 0.70 eV up, which is the classical barrier to capture without light. Any error in HSE06's gap passes into these energies. This capture is at the level (0/−1), 2.22 eV above the valence-band top and 2.11 eV below the conduction-band bottom. That isn't among the levels above, since the state at a charge of 0 misses being stable by 0.06 eV where it comes nearest. In that state, with one unpaired electron and 57% of the atoms' spin on one Cu and one I, it has 3 O at 1.93 to 2.04 Å, and one O atom has moved 1.4 Å away from it."]}, "run_times": {"this_property": ["Our DFT code, r²SCAN single point (68 atoms, 12 k-points): 31 s on 16 vCPUs (Intel Xeon).", "Our DFT code, HSE06 single point with band energies (68 atoms, 4 k-points, bands at 2 k-points): 6.9 min on 32 vCPUs (Intel Xeon).", "Our DFT code, r²SCAN single point with band energies (68 atoms, 16 k-points, bands at 4 k-points): 35 s on 16 vCPUs (Intel Xeon).", "Our DFT code, r²SCAN DFPT Γ-point phonons, permittivity and Born charges with their ground state (68 atoms, 12 k-points, further k-points of its own for the field's response): 17 min on 16 vCPUs (Intel Xeon).", "pydefect, finite-size charge corrections, 14 runs: 2 to 4 s each on 4 vCPUs, summing to 35 s.", "Its runs, timed or not, include those on the perfect crystal, and any on an element, but not those behind its hull of competing phases."]}}